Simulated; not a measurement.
{"formula": "In4Te3", "space_group": "Pnnm", "property": "refractive index and optical absorption", "method": {"name": "r²SCAN+rVV10 by independent particles, moved to HSE06's gap, without excitons, local fields, phonons or spin–orbit coupling", "program": "dft", "known_error": "In our tests on 54 crystals with direct gaps over 1.2 eV, it missed the refractive index measured below the gap by 3% on average, while Abbe numbers were about a quarter too high, and absorption near the edge was often only half the measured."}, "notes": ["If p, d or f levels of Te form a band edge, spin–orbit coupling mixes them, which can shrink the spread between polarisations."], "caution": "The crystal's structure or ground state is in some doubt; see the notes after the results.", "structure": {"cell": {"a": 12.838, "b": 15.713, "c": 4.454}, "sites": [["In", "4g", 0.0257, 0.1852, 0], ["In", "4g", 0.1063, 0.4292, 0], ["In", "4g", 0.1456, 0.0375, 0], ["In", "4g", 0.1554, 0.7145, 0], ["Te", "4g", 0.3525, 0.4241, 0], ["Te", "4g", 0.3598, 0.0961, 0], ["Te", "4g", 0.3628, 0.7758, 0]], "relaxed_in": "r²SCAN+rVV10", "starting_structure": "a measured one from the Crystallography Open Database"}, "values": {"refractive_index_at_long_wavelengths": 4.04, "electronic_permittivity": 16.4, "refractive_index_at_589_nm": 4.61, "refractive_index_at_589_nm_by_polarisation": {"along a": 4.68, "along b": 4.4, "along c": 4.77}, "birefringence_at_long_wavelengths": 0.402, "birefringence_at_589_nm": 0.369, "abbe_number": null, "onset_of_direct_absorption_at_1_per_μm_eV": 0.51, "onset_above_band_gap_eV": 0.04, "onset_of_direct_absorption_at_10_per_μm_eV": 1.41, "direct_absorption_at_589_nm_per_μm": 34, "efficiency_of_an_ideal_solar_cell_0.5_μm_thick_by_direct_absorption_percent": 12.4}, "ground_state": {"method": "r²SCAN+rVV10", "program": "dft", "energy_above_hull_meV_per_atom": 0, "magnetic_order": "none"}, "notes_on_the_results": {"notes": ["Every transition is moved up by 0.14 eV, which makes the least direct gap 0.48 eV, as in HSE06. That is also its band gap.", "The transition across r²SCAN+rVV10's least direct gap, at Γ, is allowed: its Kane energy 2|p|²/m is 1.45 eV, as a mean over polarisations (0.00 along a, 4.4 along b and 0.00 along c).", "Some polarisation reaches 1 per μm at 0.48 eV, and at 1.03 eV all of them do, a spread of 0.55 eV. By axis, it is first reached at 0.84 eV along a, 0.48 eV along b and 1.03 eV along c.", "Up to 7 eV, the mean ε₂, smoothed, has a peak of 21 at 3.1 eV.", "Light of 589 nm lies above the direct gap, so the index there is the real part of a complex one, which we haven't tested and which can change fast with the wavelength. The mean index doesn't rise from 656 nm to 486, where it is 4.61 and 4.20, so it has no Abbe number.", "Sunlight (AM1.5G) offers 66.8 mA/cm² above the band gap of 0.48 eV, of which a film 500 nm thick on a mirror, with no reflection at its front, absorbs 61.6. With only the radiative loss of a perfect absorber with that gap, a film's efficiency would be 12.4%.", "The onsets share the error of HSE06's gap. In our tests on 27 semiconductors to which it gave under 1 eV, HSE06 missed the measured gap by 0.2 eV on average.", "The remaining notes are on the crystal's structure and ground state.", "The ground state's band edges weren't searched for again with spin–orbit coupling, so its gap with that may be too wide.", "In r²SCAN+rVV10, a gap as narrow as this crystal's is often half the real one, or less."]}, "run_times": {"this_property": ["HSE06 single point (28 atoms, 10 k-points): 56 s on 32 vCPUs (AMD EPYC).", "r²SCAN+rVV10 single point with independent-particle optics, 2 runs (28 atoms, 48 k-points): 53 s (1 k-point for the optics, 37 empty bands) and 28 min (155 empty bands) on 16 vCPUs.", "Together these used 8.2 vCPU-hours."]}}